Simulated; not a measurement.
{"formula": "CeCo3B2", "space_group": "P6/mmm", "property": "sound speeds, the Debye temperature, and rough estimates of the thermal conductivity", "method": {"name": "Christoffel's equation for sound, starting from the crystal as relaxed in MS2", "program": "VASP 6.6.1", "in_general": "The elastic constants, from strained cells in the ground state's own method, give the speeds and the Debye temperature. Cahill's model gives the conductivity of a glass, and Slack's formula a rough one for the crystal, with no scattering calculated and the anharmonicity guessed from Poisson's ratio. In our test on 51 measured crystals, with r²SCAN's elastic constants, Slack's was typically off by a factor of 2.6, either way. The ground state's own program gives the stresses. Our own scripts fit the elastic constants to them, and apply the published formulas."}, "structure": {"cell": {"a": 5.093, "c": 2.905}, "sites": [["Ce", "1a", 0, 0, 0], ["Co", "3g", 0.5, 0, 0.5], ["B", "2c", "1/3", "2/3", 0]], "relaxed_in": "MS2", "starting_structure": "a measured one from the Crystallography Open Database"}, "values": {"longitudinal_sound_speed_of_a_polycrystal_in_km/s": null, "shear_sound_speed_of_a_polycrystal_in_km/s": null, "Debye_mean_of_the_sound_speeds_in_km/s": null, "highest_sound_speed_in_any_direction_in_km/s": null, "lowest_sound_speed_in_any_direction_in_km/s": null, "acoustic_impedance_of_a_polycrystal_in_MRayl": null, "Debye_temperature_from_the_elastic_constants_in_K": null, "least_lattice_thermal_conductivity_at_300_K_by_Cahill's_model_in_W/(m_K)": null, "lattice_thermal_conductivity_at_300_K_by_Slack's_formula_in_W/(m_K)": null}, "notes_on_the_results": {"notes": ["Sound, from the elastic constants by VASP's MS2: not settled. The energy jumps in a strained cell, as it does where the electrons end in another state, so the stresses give no reliable elastic constants."]}, "run_times": {"this_calculation": ["The learned potential PET-OMat, finite-difference Hessian to precondition DFT's relaxation, 7 runs (6 atoms): 11 s each on 4 vCPUs (AMD EPYC), summing to 77 s.", "VASP, MS2 relaxation in a fixed cell for the elastic constants, 7 runs (6 atoms, 3,887 k-points, spin-polarised, 3 steps): 94 min to 4.8 h each on 32 vCPUs (AMD EPYC), summing to 24 h.", "Together these used 781 vCPU-hours."]}}